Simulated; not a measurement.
{"formula": "InAlP2", "space_group": "I-42d", "property": "relaxed structure and ground state", "method": {"name": "PBE", "program": "dft", "in_general": "The crystal is relaxed with density functional theory in a plane-wave PAW code, using PBE, a GGA functional, with spin. DFT starts from a learned potential's guess (PET-MAD or PET-OMat) where that lies near the starting structure, and from the starting structure too where the guess goes far. A few collinear magnetic orders are tried wherever a moment survives, and the relaxation keeps the starting symmetry unless such an order lowers it. All this is at 0 K, for perfectly ordered crystals, without zero-point energy, spin–orbit coupling, a Hubbard U or long-range dispersion forces.", "caveats": ["The real crystal is zinc blende with In and Al at random. This is an ordered model of it, of the chalcopyrite type."]}, "values": {"volume_Å3_per_atom": 23.4, "density_g_per_cm3": 3.61, "formation_energy_eV_per_atom": -0.437, "band_gap_eV": 1.67, "least_direct_gap_eV": 1.67, "magnetic_order": "none"}, "structure": {"cell": {"a": 5.73, "c": 11.406}, "sites": [["In", "4a", 0, 0, 0], ["Al", "4b", 0, 0, 0.5], ["P", "8d", 0.278, 0.25, 0.125]], "relaxed_in": "PBE", "starting_structure": "a calculated one from the Alexandria database", "before_relaxation": {"space_group": "I-42d", "cell": {"a": 5.725, "c": 11.394}, "sites": [["In", "4a", 0, 0, 0], ["Al", "4b", 0, 0, 0.5], ["P", "8d", 0.2781, 0.25, 0.125]]}}, "notes_on_the_results": {"notes": ["Relaxed InAlP₂: space group I-42d, 8 atoms in the primitive cell, 23.40 Å³ per atom, 3.61 g/cm³", "Neighbours: In has 4 P at 2.57 Å [InP₄ tetrahedron]. Al has 4 P at 2.39 Å [AlP₄ tetrahedron]. P has 2 Al at 2.39 Å and 2 In at 2.57 Å.", "Formation energy: −0.437 eV per atom, from tetragonal In (space group I4/mmm), fcc Al (space group Fm-3m) and black P (space group Cmce; measured enthalpies usually start from red P or else from white P, which lies higher).", "Magnetism: no moments survive from a start with parallel spins.", "Band gap (PBE): 1.67 eV, direct, at Γ."]}, "run_times": {"this_calculation": ["The learned potential PET-MAD, first guess at the structure, which DFT may not use (8 atoms): 18 s on 4 vCPUs (Intel Xeon).", "PBE single point, 2 runs (8 atoms): 4 s (75 k-points, spin-polarised) and 5 s (200 k-points) on 4 vCPUs (AMD EPYC).", "PBE relaxation (8 atoms, 75 k-points, 5 steps): 6 s on 4 vCPUs (AMD EPYC).", "PBE single point with band energies, 2 runs (8 atoms, 75 k-points): 5 s (bands at 13 k-points) and 7 s (bands at 49 k-points) on 4 vCPUs (AMD EPYC).", "Together these used 3.0 vCPU-minutes."]}}